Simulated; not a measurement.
{"formula": "Hf2CoAl3", "space_group": "P6_3/mmc", "property": "magnetocrystalline anisotropy and orbital moments", "method": {"name": "r²SCAN with spin–orbit coupling, in the projected form, by second variation, summed by tetrahedra", "program": "dft", "known_error": "On 20 ferromagnetic metals in our tests, given their measured structures and orders, it had the measured easy direction for 16 and the anisotropy constant within a factor of two for 10, but another order can reverse its sign. r²SCAN has no unique form for spins that can tilt. On 60 random magnets with small cells, in the DFT code but with smearing, older PAW data and coarser k-meshes, the spin–orbit part in its multicollinear form, which we trust less, differed from the projected form's by a median of 21%, and had the other sign for 6. In the projected form, second variation came within 10% of self-consistent runs for 56 of the 58 of those that had both."}, "notes": ["With so heavy an element, second variation can be a third off a self-consistent result.", "The anisotropy is for 0 K, and includes the dipolar energy. We haven't tested the orbital moments against measurements.", "The remaining notes are on the crystal's structure and ground state.", "r²SCAN can give a metal moments that are too large, or that the real one lacks, and can choose the wrong order."], "structure": {"cell": {"a": 5.2, "c": 8.257}, "sites": [["Hf", "4f", "1/3", "2/3", 0.0607], ["Co", "2a", 0, 0, 0], ["Al", "6h", 0.8338, 0.6676, 0.25]], "relaxed_in": "r²SCAN", "starting_structure": "a calculated one from the Materials Project"}, "values": {"anisotropy_constant_MJ_per_m3": -1.03, "anisotropy_energy_meV_per_magnetic_atom": -0.62, "easy_plane_at_right_angles_to": "c", "direction_is_clear_of_the_k_point_error": true, "field_that_turns_it_out_of_the_plane_T": 13, "spin_magnetisation_T": 0.21, "orbital_moments_μB": {"spins along c": {"Hf": -0.018, "Co": 0.111}, "spins along a": {"Hf": -0.027, "Co": 0.081}}}, "ground_state": {"method": "r²SCAN", "program": "dft", "energy_above_hull_meV_per_atom": 0, "magnetic_order": "ferromagnetic"}, "notes_on_the_results": {"notes": ["Spin–orbit coupling is added to the collinear state by second variation. In r²SCAN the spin moments within atomic spheres are Hf 0.18, Co 1.22 μB.", "The spins lie in the plane at right angles to c. Along c they cost 0.62 meV per magnetic atom more, so K = −1.03 MJ/m³, to within about 0.32 from the k-points and how they are summed.", "In meV per magnetic atom, the energy along a less that along c is made of −0.234 from spin–orbit coupling in second variation with smearing, −0.385 from removing the smearing and −0.004 from the dipolar fields between the atoms (without a sample's shape). Half the change in each element's spin–orbit energy is Hf −0.224, Co +0.035, Al −0.007. That splits what two elements cause together equally between them, and would add up to the first part if second order were exact. The shares leave out what removing the smearing adds, so they are at best a rough guide to which element causes the anisotropy.", "Orbital moments are means over a site's atoms, projected on orthogonalised (Löwdin) atomic orbitals, in second variation, and positive where parallel to the atom's spin.", "As a magnet it has no easy axis, and so no magnetic hardness.", "The dipolar part is summed over the spin density of the run without spin–orbit coupling. It leaves out each atom's field on itself, taking an atom to be all the points that lie nearest to it.", "In its projected form, r²SCAN sees the spin density only along the direction that is being tested, so a tilt of the spins away from that direction has no exchange field.", "The finest k-mesh has 6,615 points. The directions' energies are summed on it by tetrahedra, which have no smearing but converge more slowly with the k-mesh. The density, the spin and orbital moments and the elements' shares have a Gaussian smearing of 0.1 eV. The PAW data and the cutoff, of 561 eV, are the defaults of the DFT code."]}, "run_times": {"this_property": ["r²SCAN single point (12 atoms, 245 k-points, spin-polarised): 42 s on 4 vCPUs (Intel Xeon).", "NumPy and SciPy, dipolar sum over the spin density: 13 s on 4 vCPUs (Intel Xeon).", "r²SCAN single point with force-theorem magnetic anisotropy, continued from the converged state, 2 runs (12 atoms, 245 k-points, spin-polarised): 6.2 min (1,960-point k-mesh for the non-self-consistent bands) and 12 min (6,615-point k-mesh for the non-self-consistent bands) on 4 vCPUs (Intel Xeon).", "Together these used 76 vCPU-minutes."]}}